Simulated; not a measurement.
{"formula": "Tl(HF)2(AsF6)F2", "space_group": "P2_1/c", "property": "refractive index and optical absorption", "method": {"name": "r²SCAN+rVV10 by independent particles, moved to HSE06's gap, without excitons, local fields, phonons or spin–orbit coupling", "program": "dft", "known_error": "In our tests on 54 crystals with direct gaps over 1.2 eV, it missed the refractive index measured below the gap by 3% on average, while Abbe numbers were about a quarter too high, and absorption near the edge was often only half the measured."}, "notes": ["Local fields would lower the index and the absorption most for light polarised perpendicular to its layers. In our tests on four layered semiconductors, that index less the one within the layers was 0.2 to 0.6 too high, so a large birefringence may be half the real one, and a small one many times too small or of the wrong sign. If p, d or f levels of Tl form a band edge, spin–orbit coupling mixes them, which can brighten a weak or forbidden transition, though not one that parity forbids, and can shrink the spread between polarisations.", "The onsets share the error of HSE06's gap. In our tests on 150 semiconductors to which it gave 1 to 4 eV, HSE06 missed the measured gap by 0.3 eV on average, and was up to about 1 eV too narrow in ionic ones.", "The remaining notes are on the crystal's structure and ground state.", "The gap of a halide in r²SCAN+rVV10 is typically 25 to 35% too narrow, by our tests."], "values": {"refractive_index_at_long_wavelengths": 1.51, "electronic_permittivity": 2.29, "refractive_index_at_589_nm": 1.53, "refractive_index_at_589_nm_by_polarisation": {"perpendicular to the ab plane": 1.52, "along b": 1.52, "along a": 1.55}, "birefringence_at_long_wavelengths": 0.028, "birefringence_at_589_nm": 0.031, "abbe_number": 42, "onset_of_direct_absorption_at_1_per_μm_eV": 4.52, "onset_above_band_gap_eV": 0.57, "onset_of_direct_absorption_at_10_per_μm_eV": 5.82, "direct_absorption_at_589_nm_per_μm": 0, "efficiency_of_an_ideal_solar_cell_0.5_μm_thick_by_direct_absorption_percent": 0.0}, "structure": {"cell": {"a": 5.613, "b": 5.45, "c": 21.682, "beta": 94.58}, "sites": [["Tl", "4e", 0.2429, 0.1313, 0.224], ["As", "4e", 0.4949, 0.7207, 0.1], ["H", "4e", -0.0071, 0.2207, 0.1012], ["H", "4e", 0.0945, 0.7822, 0.4891], ["F", "4e", 0.0342, 0.6569, 0.3573], ["F", "4e", 0.0298, 0.1853, 0.5427], ["F", "4e", 0.0695, 0.036, 0.7463], ["F", "4e", 0.2581, 0.699, 0.5463], ["F", "4e", 0.2906, 0.5817, 0.1449], ["F", "4e", 0.2775, 0.1661, 0.3413], ["F", "4e", 0.3098, 0.1231, 0.9419], ["F", "4e", 0.4358, 0.4948, 0.6389], ["F", "4e", 0.4231, 0.6908, 0.7615], ["F", "4e", 0.4521, 0.5511, 0.9355]], "relaxed_in": "r²SCAN+rVV10", "starting_structure": "a measured one from the Crystallography Open Database"}, "ground_state": {"method": "r²SCAN+rVV10", "program": "dft", "energy_above_hull_meV_per_atom": 0, "magnetic_order": "none"}, "notes_on_the_results": {"notes": ["Every transition is moved up by 1.15 eV, which makes the least direct gap 3.95 eV, as in HSE06. That is also its band gap.", "The transition across r²SCAN+rVV10's least direct gap, at Γ, is forbidden or nearly so: its Kane energy 2|p|²/m is under 0.01 eV. The first transition at that point whose mean Kane energy is 1 eV or more lies 0.68 eV higher.", "Direct absorption that is under 1 per μm, but can still matter in a thick piece, begins at the least direct gap of 3.95 eV.", "Some polarisation reaches 1 per μm at 4.47 eV, and at 4.67 eV all of them do, a spread of 0.21 eV. The first polarisation lies along b and the last at 40° from a, 90° apart.", "Up to 11 eV, the mean ε₂, smoothed by 0.1 eV, has peaks of 0.92 at 7.0 eV and 1.3 at 9.2 eV.", "The remaining notes are on the crystal's structure and ground state.", "Its volume ends 6% smaller than in the measured structure from which it began. The calculation leaves out thermal and zero-point expansion."]}, "run_times": {"this_property": ["HSE06 single point with band energies (56 atoms, 18 k-points, bands at 7 k-points): 46 s on 32 vCPUs (AMD EPYC).", "r²SCAN+rVV10 single point with independent-particle optics (56 atoms, 24 k-points, 12-point k-mesh for the optics, 350 bands, k·p interpolation between the k-points): 49 s on 16 vCPUs (AMD EPYC).", "r²SCAN+rVV10 single point with independent-particle optics (56 atoms, 24 k-points, 1 k-point for the optics, 83 empty bands): 37 s on 16 vCPUs (AMD EPYC).", "Together these used 47 vCPU-minutes."]}}